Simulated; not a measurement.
{"formula": "Nb3V", "space_group": "Cmcm", "property": "magnetic ordering temperature, exchange couplings and magnons", "method": {"name": "r²SCAN linear response, with a classical Monte Carlo", "program": "The DFT code and UppASD 6.0.2"}, "notes": ["The spins are turned slightly, with all the electrons free to relax, and the energy is mapped on E = −Σ J e·e over pairs of unit vectors, so a positive J favours parallel spins.", "The model leaves out anisotropy, which can hold a collinear order against a small gain.", "The Curie–Weiss temperature is much rougher than an ordering temperature, and can have the wrong sign where couplings compete.", "A coupling's neighbours are the number of such pairs that an atom of its first site has, on average.", "The remaining notes are on the crystal's structure and ground state.", "r²SCAN can give a metal moments that are too large, or that the real one lacks, and can choose the wrong order."], "caution": "Some of these results are doubtful; see the notes after them.", "structure": {"cell": {"a": 9.203, "b": 9.149, "c": 3.261}, "sites": [["Nb", "4c", 0, 0.1281, 0.25], ["Nb", "8g", 0.2461, 0.3755, 0.25], ["V", "4c", 0, 0.6221, 0.25]], "relaxed_in": "r²SCAN", "starting_structure": "a calculated one from the Alexandria database"}, "values": {"neel_temperature_K": null, "mean_field_temperature_K": null, "curie_weiss_temperature_K": -189, "model_keeps_the_order": false, "magnon_bandwidth_meV": null, "mean_spins_with_what_they_induce_μB": {"V": 1.71}, "chief_couplings": [{"pair": "V–V", "distance_Å": 2.77, "neighbours": 2, "spins": "half opposed", "J_meV": -8.2}, {"pair": "V–V", "distance_Å": 3.26, "neighbours": 2, "spins": "opposed", "J_meV": -19.6}, {"pair": "V–V", "distance_Å": 5.38, "neighbours": 1, "spins": "parallel", "J_meV": 7.1}, {"pair": "V–V", "distance_Å": 5.38, "neighbours": 1, "spins": "opposed", "J_meV": 2.9}, {"pair": "V–V", "distance_Å": 5.41, "neighbours": 4, "spins": "half opposed", "J_meV": 7.4}, {"pair": "V–V", "distance_Å": 6.49, "neighbours": 4, "spins": "opposed", "J_meV": -8.3}, {"pair": "V–V", "distance_Å": 6.52, "neighbours": 2, "spins": "parallel", "J_meV": -3.6}, {"pair": "V–V", "distance_Å": 7.11, "neighbours": 2, "spins": "opposed", "J_meV": -2.9}, {"pair": "V–V", "distance_Å": 7.11, "neighbours": 4, "spins": "25% opposed", "J_meV": -1.6}]}, "ground_state": {"method": "r²SCAN", "program": "dft", "energy_above_hull_meV_per_atom": 58, "magnetic_order": "antiferromagnetic"}, "notes_on_the_results": {"notes": ["In this calculation it is a metal.", "All of one atom's couplings add up to: V +53.3 meV. In such a sum each counts as positive where it favours this order. The model fades them out between 12 and 24 Å, and each sum is of the faded ones, though the chief couplings are given whole. Couplings that aren't listed change these sums markedly. Pairs that the crystal's symmetry relates have different couplings in this order, which no Heisenberg model on a rigid lattice would give. One cause may be that the order strains the cell, so that the pairs' lengths differ from those listed by up to 0.02 Å. The couplings are therefore averaged, and then add up to: V +54.7 meV. In the model, parallel spins lie 52 meV per spin above this order, with the structure held.", "Cooled in UppASD, the model ends in a spiral or canted state, 35 meV per spin below this order. That gain is 55.9% of the cooled state's energy. In that state the V–V pairs at 3.26 Å that are opposed in this order have a mean cosine of −0.31, and the V–V pairs at 5.41 Å that are opposed in this order have a mean cosine of +0.59. That is for the averaged couplings. With those that were calculated, a small turn lowers this order's energy markedly, so a canted state or another order may lie lower.", "In a classical Monte Carlo (UppASD) the cooled state orders at 391 K, against 468 K in mean field. Since that state isn't the collinear order that was calculated, neither of its temperatures is given as a value. Couplings from small turns may not hold so far from the calculated order, so they suggest only that turning some spins would lower it.", "The response is on a k-mesh of 360 points, with a smearing of 0.1 eV.", "A metal's distant couplings converge slowly. In our test on 142 metals of up to 16 atoms, by the force theorem, a k-mesh 1.5 times as fine, with the couplings faded out by 36 Å, changed the mean-field temperature by a median 1%. It changed those stiffnesses and magnon speeds that we would give as values by a median 3%, and one in ten by over 14%, and it reversed the order's stability against small turns in 9 of the metals.", "The remaining notes are on the crystal's structure and ground state.", "A non-collinear magnetic order, of which none was calculated, is likely to be lower.", "In its magnetic order, a distortion shifts atoms by up to 0.01 Å, which is averaged out in the structure that is given."]}, "run_times": {"this_property": ["r²SCAN single point (16 atoms, 60 k-points, spin-polarised, light settings): 24 s on 4 vCPUs (Intel Xeon).", "r²SCAN single point with exchange couplings (16 atoms, 360 k-points, spin-polarised): 19 min on 60 vCPUs (Intel Xeon).", "UppASD, classical Heisenberg Monte Carlo temperature scan with the model's ground state (4 spins and 1,672 couplings per cell, supercells of some thousands of spins): 7.4 min on 2 vCPUs (AMD EPYC).", "Together these used 19 vCPU-hours."]}}